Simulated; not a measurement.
{"formula": "RbPd(SO4)2", "space_group": "C2/m", "property": "magnetic ground state among collinear orders", "method": {"name": "r²SCAN", "program": "dft", "known_error": "On insulators without a U in our tests, it told rightly whether a magnet has a net moment or is an antiferromagnet in 124 of 135, missed measured ordered moments by 0.4 μB on average, and gave an order to 9 of 22 that really have none. Its competing phases and elements may have used any of our builds. Put on one zero, their energies agreed within 0.13 meV per atom in nine of ten, but about one magnetic run in fifty ended in another state."}, "notes": ["The moments are spins alone, and a site's is that within a sphere whose radius is about 0.4 of its atom's shortest bond.", "A label such as O1 counts that element's sites, in the structure's order."], "caution": "Some of these results are doubtful; see the notes after them.", "values": {"magnetic_order": "antiferromagnetic", "kind_of_order_is_decided_in_this_method": true, "net_moment_μB_per_formula_unit": 0.0, "site_moments_μB": {"Pd": [0.63, -0.63], "O1": [0.06, -0.06]}, "list_of_orders": [{"order": "the ground state's order (spins opposed in all of the Pd–Pd pairs at 4.93 Å and all at 8.26 Å)", "energy_meV_per_magnetic_atom": -6.8}, {"order": "spins opposed in all of the Pd–Pd pairs at 4.93 Å and none at 8.26 Å", "energy_meV_per_magnetic_atom": -6.7}, {"order": "spins opposed in half of the Pd–Pd pairs at 4.93 Å and none at 8.26 Å", "energy_meV_per_magnetic_atom": -5.4}, {"order": "spins opposed in half of the Pd–Pd pairs at 4.93 Å and all at 8.26 Å", "energy_meV_per_magnetic_atom": -5.4}, {"order": "parallel spins", "energy_meV_per_magnetic_atom": 0}]}, "structure": {"cell": {"a": 8.393, "b": 5.16, "c": 8.264, "beta": 93.73}, "sites": [["Rb", "2a", 0, 0, 0], ["Pd", "2c", 0, 0, 0.5], ["S", "4i", 0.38, 0, 0.6884], ["O", "4i", 0.2651, 0, 0.5491], ["O", "4i", 0.3171, 0, 0.8478], ["O", "8j", 0.0122, 0.2644, 0.3187]], "relaxed_in": "r²SCAN", "starting_structure": "a calculated one from the Alexandria database"}, "ground_state": {"method": "r²SCAN", "program": "dft", "energy_above_hull_meV_per_atom": 0}, "notes_on_the_results": {"notes": ["By their coarse meshes of k-points, the list's energies can be several meV off.", "Spins are opposed in all of the Pd–Pd pairs at 4.93 Å and in none at 5.16 Å.", "This is the lowest state found from seven collinear starts. The list's distances and energies, per Pd, are from rougher runs with fewer k-points, on the structure relaxed from parallel spins. With the full k-points, and relaxed only where that promised a gain, this state lies 6.7 meV per Pd below parallel spins. Relaxing this order promised next to no gain, so its structure is the one to which the parallel start relaxed. The list leaves out further states, from 0.0 up.", "Without a U, the gap in r²SCAN of a compound with moments on an open d shell can be several times too narrow."]}}